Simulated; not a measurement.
{"formula": "Fe14AlSi", "space_group": "P4/mmm", "property": "magnetocrystalline anisotropy and orbital moments", "method": {"name": "r²SCAN with spin–orbit coupling, in the projected form, by second variation, summed by tetrahedra, without the spins' canting", "program": "dft", "known_error": "On 20 ferromagnetic metals in our tests, given their measured structures and orders, it had the measured easy direction for 16 and the anisotropy constant within a factor of two for 10, but another order can reverse its sign. r²SCAN has no unique form for spins that can tilt. On 60 random magnets with small cells, in the DFT code but with smearing, older PAW data and coarser k-meshes, the spin–orbit part in its multicollinear form, which we trust less, differed from the projected form's by a median of 21%, and had the other sign for 6."}, "notes": ["The anisotropy is for 0 K, and includes the dipolar energy. We haven't tested the orbital moments against measurements.", "An element's sites are numbered as they come in the structure.", "The remaining notes are on the crystal's structure and ground state.", "r²SCAN puts the magnetic metals Cr, Fe and Co too low in energy beside many of their compounds, so one that has been made can seem unstable, most of all where that element is among its competing phases.", "r²SCAN can give a metal moments that are too large, or that the real one lacks, and can choose the wrong order."], "caution": "Some of these results are doubtful; see the notes after them.", "values": {"anisotropy_constant_MJ_per_m3": 0.023, "anisotropy_energy_meV_per_magnetic_atom": 0.0019, "easy_axis": "c", "direction_is_clear_of_the_k_point_error": false, "spin_magnetisation_T": 2.2, "orbital_moments_μB": {"spins along c": {"Fe1": 0.053, "Fe2": 0.051, "Fe3": 0.041, "Fe4": 0.051, "Fe5": 0.057, "Si": -0.002}, "spins along a": {"Fe1": 0.045, "Fe2": 0.043, "Fe3": 0.047, "Fe4": 0.052, "Fe5": 0.055, "Si": -0.002}}}, "structure": {"cell": {"a": 5.747, "c": 5.677}, "sites": [["Fe", "1a", 0, 0, 0], ["Fe", "1c", 0.5, 0.5, 0], ["Fe", "2e", 0, 0.5, 0.5], ["Fe", "2f", 0, 0.5, 0], ["Fe", "8r", 0.2523, 0.2523, 0.2458], ["Al", "1b", 0, 0, 0.5], ["Si", "1d", 0.5, 0.5, 0.5]], "relaxed_in": "r²SCAN", "starting_structure": "a calculated one from the Alexandria database"}, "ground_state": {"method": "r²SCAN", "program": "dft", "energy_above_hull_meV_per_atom": 11, "magnetic_order": "ferromagnetic"}, "notes_on_the_results": {"notes": ["Spin–orbit coupling is added to the collinear state by second variation. In r²SCAN the spin moments within atomic spheres are Fe1 2.63, Fe2 2.64, Fe3 2.67, Fe4 2.81, Fe5 2.65, Al −0.14, Si −0.12 μB.", "The easy axis comes out as c. Spins at right angles to it, along a, cost 0.0019 meV per magnetic atom more, so K = 0.0228 MJ/m³, to within about 0.0317 from the k-points and how they are summed. K is too near its error, so which direction is easier isn't settled.", "In meV per magnetic atom, the energy along a less that along c is made of +0.0097 from spin–orbit coupling in second variation with smearing, −0.0053 from removing the smearing and −0.0025 from the dipolar fields between the atoms (without a sample's shape). Half the change in each element's spin–orbit energy is Fe +0.0090, Al +0.0002, Si +0.0003. That splits what two elements cause together equally between them, and would add up to the first part if second order were exact. The shares leave out what removing the smearing adds, so they are at best a rough guide to which element causes the anisotropy.", "Orbital moments are means over a site's atoms, projected on orthogonalised (Löwdin) atomic orbitals, in second variation, and positive where parallel to the atom's spin.", "The anisotropy field 2|K|/M would be 0.0260 T and the hardness 0.08, but no field, magnetic hardness or energy product is given as a value, since K's sign isn't settled.", "The dipolar part is summed over the spin density of the run without spin–orbit coupling. It leaves out each atom's field on itself, taking an atom to be all the points that lie nearest to it. With touching spheres as the atoms, it would be −0.0024 meV per magnetic atom, in place of −0.0025.", "In its projected form, r²SCAN sees the spin density only along the direction that is being tested, so a tilt of the spins away from that direction has no exchange field. Symmetry lets the spins cant when they lie along some of these directions. The projected form leaves out the energy of that canting, which can exceed the whole anisotropy, and reverse its sign.", "The finest k-mesh has 2,000 points. The directions' energies are summed on it by tetrahedra, which have no smearing but converge more slowly with the k-mesh. The density, the spin and orbital moments and the elements' shares have a Gaussian smearing of 0.1 eV. The PAW data and the cutoff, of 561 eV, are the defaults of the DFT code."]}, "run_times": {"this_property": ["r²SCAN single point (16 atoms, 250 k-points, spin-polarised): 54 s on 4 vCPUs (Intel Xeon).", "NumPy and SciPy, dipolar sum over the spin density: 15 s on 4 vCPUs (Intel Xeon).", "r²SCAN single point with force-theorem magnetic anisotropy, continued from the converged state (16 atoms, 250 k-points, 2,000-point k-mesh for the non-self-consistent bands, spin-polarised): 13 min on 4 vCPUs (Intel Xeon).", "Together these used 58 vCPU-minutes."]}}